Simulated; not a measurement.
{"formula": "Ti6Co2Zn", "space_group": "Immm", "property": "magnetic ground state among collinear orders", "method": {"name": "r²SCAN", "program": "dft", "known_error": "On metals with no moment on V to Ni or in an f shell in our tests, it told rightly whether a magnet has a net moment or is an antiferromagnet in 4 of 7, gave moments to 7 of 18 that have no magnetic order, and made weak magnets' moments several times too large. Its competing phases and elements may have used any of our builds. Put on one zero, their energies agreed within 0.13 meV per atom in nine of ten, but about one magnetic run in fifty ended in another state."}, "notes": ["The moments are spins alone, and a site's is that within a sphere whose radius is about 0.4 of its atom's shortest bond.", "A label such as Ti1 counts that element's sites, in the structure's order.", "r²SCAN puts the magnetic metals Cr, Fe and Co too low in energy beside many of their compounds, so one that has been made can seem unstable, most of all where that element is among its competing phases.", "Plain r²SCAN's moments in the antiferromagnetic metals that we tested were about right where the measured ones are large, but 1 to 2 μB too high where those are about 2 μB or less. Plain r²SCAN also gives moments, small or large, to many metals that have no magnetic order."], "caution": "Some of these results are doubtful; see the notes after them.", "values": {"magnetic_order": "antiferromagnetic", "kind_of_order_is_decided_in_this_method": false, "net_moment_μB_per_formula_unit": 0.0, "site_moments_μB": {"Ti1": [0.3, -0.3], "Ti2": [0.29, -0.29], "Ti3": [0.43, -0.43], "Co1": [0.13, -0.13], "Co2": [0.06, -0.06]}, "list_of_orders": [{"order": "the ground state's order (spins opposed in half of the Ti1–Ti2 pairs at 2.96 Å and none of the Ti3–Ti3 pairs at 2.98 Å)", "energy_meV_per_magnetic_atom": -2.1}, {"order": "Co opposed to Ti (spins opposed in all of the Co1–Ti2 pairs at 2.29 Å, none of the Ti1–Ti2 pairs at 2.96 Å and none of the Ti3–Ti3 pairs at 2.98 Å) (0.2 μB on Ti and 0.2 μB on Co)", "energy_meV_per_magnetic_atom": 0}, {"order": "spins opposed in all of the Ti3–Ti3 pairs at 2.98 Å (0.4 μB on only 1/3 of the Ti)", "energy_meV_per_magnetic_atom": 4.8}]}, "structure": {"cell": {"a": 8.027, "b": 8.199, "c": 8.418}, "sites": [["Ti", "8l", 0, 0.2153, 0.1809], ["Ti", "8m", 0.2894, 0, 0.2402], ["Ti", "8n", 0.3143, 0.2841, 0], ["Co", "4e", 0.1531, 0, 0], ["Co", "4i", 0, 0, 0.3585], ["Zn", "2b", 0, 0.5, 0.5], ["Zn", "2d", 0.5, 0, 0.5]], "relaxed_in": "r²SCAN", "starting_structure": "a calculated one from the Alexandria database"}, "ground_state": {"method": "r²SCAN", "program": "dft", "energy_above_hull_meV_per_atom": 112}, "notes_on_the_results": {"notes": ["By their coarse meshes of k-points, the list's energies can be several meV off.", "The magnetic order is undecided, since the lowest states are too close to rank with confidence. One of them has a net moment of 1.5 μB per formula unit, and the values are for another. Spins are parallel out to 2.93 Å, and opposed in half of the Ti1–Ti2 pairs at 2.96 Å and in none of the Ti3–Ti3 pairs at 2.98 Å. DFT often gives a metal weak moments that the real one lacks, so this one's may not be real.", "This is the lowest state found from 70 collinear starts. The list's distances and energies, per Ti, are from rougher runs with fewer k-points, on the structure relaxed from parallel spins. With the two compared states relaxed and with the full k-points, this state lies 2.5 meV per Ti below the state that parallel spins led to. Some spins of a parallel start turned over by themselves, so there is no relaxed parallel state to compare with. The list leaves out the state without moments, which lies at +9.0."]}}